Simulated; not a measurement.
{"formula": "ScCoP", "space_group": "Pnma", "property": "surface energy and work function", "of": {"face": "(1 0 1)", "termination": "ScP, with Sc at 0.12 Å beneath it as cut"}, "method": {"name": "r²SCAN on a slab", "program": "dft", "known_error": "In our r²SCAN tests on four faces of Fe and Ni, work functions were 0.25 to 1.0 eV too low, and Fe's mean surface energy matched measurement; other magnets' are untested."}, "notes": ["The slab was started in the crystal's magnetic order, and no other was tried at the face.", "The surface stress is rough: in our test on one face of a metal, it went from 0.8 to 1.9 N/m with the mesh and the thickness.", "The moments are sizes, for each element's outermost atoms, however deep those lie. Each is within a sphere whose radius is about 0.4 of its atom's shortest bond, so a change in that bond at the face changes the value by that alone.", "The cut breaks 17.0 Sc–Co (2.85 to 2.98 Å), 17.0 Sc–P (2.68 to 2.70 Å), 17.0 Sc–Sc (3.23 to 3.24 Å) and 5.7 Co–P (2.39 Å) bonds per nm², for the two new faces together.", "The slab is bare and stoichiometric. A learned potential (PET-OMat) chose its cut and starting positions, from which r²SCAN relaxed it. A reconstruction may have been missed, and no other thickness was tried.", "The remaining notes are on the crystal's structure and ground state.", "r²SCAN can give a metal moments that are too large, or that the real one lacks, and can choose the wrong order."], "caution": "The crystal's structure or ground state is in some doubt; see the notes after the results.", "values": {"surface_energy_J_per_m2": 1.6, "work_function_eV": 3.04, "tensile_surface_stress_averaged_over_directions_N_per_m": 1.4, "outer_atoms_move_out_from_slab_middle_A": {"Sc": -0.07, "P": -0.1}, "moment_within_spheres_of_topmost_atoms_μB": {"Co": 0.71}, "their_moment_within_spheres_in_the_crystal_μB": {"Co": 0.99}}, "structure": {"cell": {"a": 6.262, "b": 3.785, "c": 6.927}, "sites": [["Sc", "4c", 0.0107, 0.25, 0.1886], ["Co", "4c", 0.15, 0.25, 0.5618], ["P", "4c", 0.2817, 0.25, 0.8862]], "relaxed_in": "r²SCAN", "starting_structure": "a calculated one from the Materials Project", "slab": {"atoms": 36, "thickness_A": 13.9, "surface_cell": {"a": 3.78, "b": 9.34, "gamma": 90.0}}}, "ground_state": {"method": "r²SCAN", "program": "dft", "energy_above_hull_meV_per_atom": 0, "magnetic_order": "ferromagnetic"}, "notes_on_the_results": {"notes": ["The remaining notes are on the crystal's structure and ground state.", "Learned potentials relaxed some other structures of this formula and put them higher, and DFT didn't calculate them, so one may still be lower."]}, "run_times": {"this_property": ["The learned potential PET-OMat, first guess at the structure, which DFT may not use (12 atoms): 9 s on 4 vCPUs (AMD EPYC).", "The learned potential PET-OMat, screening and relaxations of candidate slabs, 3 runs (at most 96 atoms): from 44 s (1 face) to 3.8 min (14 faces) on 16 vCPUs (AMD EPYC), summing to 5.3 min.", "r²SCAN relaxation in a fixed cell, 3 runs (spin-polarised, cell with vacuum): from 79 s (24 atoms, 60 k-points, 6 steps) to 2.6 min (24 atoms, 60 k-points, 7 steps) on 16 vCPUs (AMD EPYC), summing to 5.4 min.", "r²SCAN single point, 6 runs (spin-polarised): from 33 s (12 atoms, 1,320 k-points) to 1.9 min (24 atoms, 135 k-points, cell with vacuum) on 16 vCPUs (AMD EPYC), summing to 6.6 min.", "Together these used 4.6 vCPU-hours.", "These runs were for 3 cuts of its faces together."]}}